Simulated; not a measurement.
{"material": "amorphous SiO₂/largely crystalline HfO₂ with an oxide layer of 75% Al and 25% P", "family": "dipole layers between amorphous silica and largely crystalline hafnia", "design": {"dopant": "Al", "codopant": "P", "share": 25}, "added_cations_1e14_per_cm2": {"Al": 5.44, "P": 1.81}, "method": "Learned potentials made this structure. NEP89 quenched the two films, and PET-MAD relaxed them, and then, with every mass set to 25 u, melted the middle of the stack at 5000 K, held it at 3200 K for 4.5 ps, cooled it to 1400 K in 9 ps and then to 100 K, and relaxed it. r²SCAN at 500 eV (PAW, Γ point, dipole correction) then relaxed it for up to 12 steps, towards 0.12 eV/Å. Atoms tagged 0 stayed where the potentials put them, and those tagged 2 moved as one body. The undoped stacks' and crystalline oxides' values were calculated beforehand in the DFT code, with the same PAW files. A threshold shift is the vacuum step of a blank, which is the same stack with a layer of HfO₂, less this stack's. In trials with P alone, no chain of bonds joined the silica to the hafnia in 3 of 16 cells. The shift of such a cell is that of two separate faces with the oxide between them, and not of a bonded gate stack.", "check_against_measurements": "This method missed its check: for six elements, differences between mean shifts were 0.32 V off, where 0.25 was allowed and predicting no change gives 0.44. That supports a large change's direction, and not its size. The other quantities are unchecked. Measured with Al alone, in other stacks: +40 mV for each 10¹⁴/cm² (Suarez-Segovia et al., IEEE Electron Device Letters), and +0.12 V for 0.56 nm of its oxide (Zheng et al., IEEE Transactions on Electron Devices, 2022). No measured shift was compared for P.", "limits": "There is no silicon channel, gate metal or fixed charge, and the layer was put at the interface by hand. The potentials have no explicit long-range electrostatics. PET-MAD's energies favour large dipoles more than r²SCAN's do, so it probably exaggerates differences between layers. The slab's free faces can set its gap. The melt's height is fixed by an assumed volume for each oxide, which the added thickness mostly repeats.", "note": "This is one small glass. Its step scatters from glass to glass by 0.6 to 1.2 V, depending on the layer, so only the mean of many is a prediction. A state's shares are as the DFT code divides it among the atoms, and another division would give other shares.", "zero_of_the_shifts": "The blank only adds HfO₂ to HfO₂, which should shift nothing, yet its vacuum step lies 0.26 ± 0.05 V from that of the stack with no layer, for an unknown cause. So the zero of these shifts is unsure by about that much, and those from the blank were mostly more negative than the measured ones.", "threshold_shift_of_all_cells_V": {"mean": 0.041, "standard_error": 0.094, "cells": 127, "mean_from_the_stack_with_no_layer": 0.302}, "r2SCAN": {"vacuum_step_hafnia_less_silica_eV": -2.325, "slab_gap_eV": 3.612, "highest_filled_state_shares": {"O": 0.94, "Si": 0.01, "Hf": 0.0, "Al": 0.05, "P": 0.0}, "lowest_empty_state_shares": {"O": 0.4, "Si": 0.0, "Hf": 0.6, "Al": 0.0, "P": 0.0}, "threshold_shift_V": 0.534, "largest_force_left_eV_per_angstrom": 0.115, "dopants": {"Al": {"effective_coordination_number": 3.9, "oxygen_bond_angstrom": 1.778, "share_of_its_oxygens_on_Si": 0.29, "share_of_its_oxygens_on_Hf": 0.57}, "P": {"effective_coordination_number": 3.98, "oxygen_bond_angstrom": 1.539, "share_of_its_oxygens_on_Si": 0.38, "share_of_its_oxygens_on_Hf": 0.38}}, "Si_O_Si_bridges": 41, "oxygens_on_one_Si": 14, "O_O_bonds": 0}, "structure_from_the_learned_potentials": {"cell_angstrom": [10.5, 10.5, 29.0], "elements": "O O Si O Si O Si O O O O Si O Si O O Si O O O O O O Si O O O O Si O O O Si Si Si O O Si O O Si O Si O O Si Si O O Si O Si Si O Si Si O O O O O O O O O O O Si O O Si Si Hf O O Hf O Hf Hf O O O O O O Hf O Hf O O O O O Hf Hf O Hf Hf O O Hf Hf O O Hf Hf Hf O O Hf O Hf O O O O O O Hf Hf O O O Hf O Hf O O O O O O O O O O O O Hf O O O Hf Hf O Al O O Al O P O O O O P Al Al O O O Al O Al O O", "tags": "1110001100010010101011111100111101111010010011000101000010111001101101012222221122122222112122221221112112112121112222121212112111211111211211211111111111111111111111", "positions_angstrom": [[6.892, 3.055, 10.475], [3.848, 5.436, 10.001], [0.976, 8.161, 11.385], [10.055, 2.446, 9.079], [4.059, 4.326, 6.129], [10.076, 6.903, 7.921], [3.863, 6.208, 11.451], [7.05, 4.274, 12.696], [9.13, 8.247, 6.042], [6.52, 6.773, 7.884], [8.006, 0.011, 5.974], [4.542, 9.126, 10.945], [5.602, 4.932, 6.063], [1.937, 6.441, 5.821], [1.322, 7.593, 9.864], [5.473, 0.71, 6.712], [6.827, 5.74, 12.02], [7.048, 4.171, 8.116], [8.086, 6.701, 12.534], [9.766, 10.467, 7.827], [8.676, 0.333, 10.229], [5.656, 8.326, 10.049], [1.646, 0.997, 10.345], [3.063, 1.232, 9.612], [4.697, 3.235, 12.298], [10.158, 9.077, 11.147], [3.003, 5.303, 5.283], [2.064, 6.485, 7.447], [8.605, 2.385, 16.833], [3.181, 3.702, 14.503], [1.419, 4.355, 9.212], [3.587, 7.818, 11.251], [3.913, 1.186, 6.556], [8.656, 9.298, 10.738], [7.556, 4.311, 9.651], [5.093, 9.767, 12.342], [0.529, 6.887, 12.243], [9.46, 9.825, 6.337], [6.969, 5.633, 10.404], [7.665, 1.368, 8.169], [1.809, 9.397, 6.079], [8.2, 8.093, 9.756], [6.841, 5.403, 7.061], [6.835, 9.361, 8.088], [8.871, 1.8, 15.368], [0.048, 3.77, 9.863], [6.793, 7.977, 8.943], [0.389, 10.054, 5.554], [3.007, 0.001, 5.846], [5.623, 0.427, 13.358], [3.948, 2.685, 5.837], [3.083, 4.262, 9.162], [1.074, 7.456, 8.282], [0.328, 6.162, 5.516], [9.141, 1.09, 8.844], [9.542, 6.713, 6.394], [4.362, 1.294, 13.955], [3.537, 4.511, 7.61], [4.002, 10.459, 10.133], [6.594, 1.505, 12.571], [9.158, 4.614, 9.729], [3.166, 1.264, 8.001], [1.465, 8.93, 7.642], [2.21, 2.057, 12.764], [1.823, 9.33, 12.158], [2.218, 7.992, 5.317], [9.684, 1.549, 17.861], [6.302, 2.982, 12.005], [8.254, 5.712, 6.281], [3.497, 2.821, 9.847], [6.946, 0.243, 7.218], [3.632, 2.607, 13.361], [9.936, 8.791, 23.279], [2.932, 2.293, 21.71], [8.181, 4.697, 23.706], [8.185, 0.883, 22.191], [9.93, 2.296, 21.708], [4.683, 0.883, 22.194], [6.414, 8.932, 15.935], [8.171, 1.194, 20.035], [2.933, 7.541, 21.694], [1.184, 9.935, 23.711], [4.897, 1.119, 19.975], [8.187, 9.94, 23.712], [9.934, 5.014, 21.891], [6.435, 8.792, 23.283], [6.433, 10.268, 21.902], [1.186, 6.129, 22.174], [5.313, 6.218, 12.245], [7.396, 7.173, 17.64], [4.681, 9.939, 23.717], [1.358, 8.86, 19.702], [9.939, 7.542, 21.691], [2.935, 3.547, 23.292], [6.434, 3.55, 23.287], [8.182, 2.254, 23.663], [2.897, 2.204, 19.601], [9.932, 3.548, 23.29], [9.936, 10.268, 21.895], [0.358, 3.706, 11.464], [8.202, 10.359, 18.358], [8.271, 5.434, 18.174], [4.685, 2.252, 23.667], [2.691, 5.818, 18.373], [6.34, 7.781, 19.372], [1.184, 0.882, 22.19], [10.023, 2.469, 19.655], [1.103, 6.41, 20.16], [1.184, 7.493, 23.65], [10.006, 7.717, 19.618], [1.184, 4.691, 23.708], [1.362, 9.919, 17.86], [1.597, 4.368, 16.444], [8.298, 9.854, 16.362], [6.434, 5.015, 21.886], [8.187, 7.499, 23.645], [6.429, 2.294, 21.707], [2.936, 5.012, 21.893], [4.613, 5.131, 18.363], [8.185, 6.132, 22.172], [8.192, 6.414, 20.011], [4.686, 4.696, 23.708], [8.472, 3.733, 19.647], [2.934, 8.79, 23.282], [1.136, 1.151, 20.048], [9.63, 0.01, 14.908], [1.18, 2.248, 23.664], [6.486, 4.444, 18.387], [7.234, 1.874, 17.693], [10.482, 1.053, 13.095], [6.436, 7.545, 21.693], [4.448, 3.486, 19.56], [4.781, 6.322, 20.078], [4.474, 8.831, 19.689], [9.964, 9.326, 18.31], [1.224, 3.534, 19.072], [4.688, 7.498, 23.645], [7.728, 9.119, 12.133], [6.622, 2.732, 19.546], [2.934, 10.266, 21.898], [6.144, 9.743, 17.99], [4.904, 7.026, 17.642], [4.684, 6.131, 22.173], [2.842, 7.509, 19.567], [3.096, 0.616, 18.251], [3.668, 7.508, 16.444], [4.064, 4.056, 16.723], [10.213, 6.135, 18.124], [1.372, 0.488, 12.006], [2.766, 5.45, 12.325], [8.044, 8.081, 13.277], [0.544, 4.258, 13.866], [6.472, 10.392, 14.598], [4.519, 8.749, 15.637], [2.47, 8.32, 17.489], [2.962, 4.565, 15.777], [0.509, 2.776, 13.031], [1.062, 5.302, 12.594], [0.699, 10.304, 16.004], [3.187, 6.065, 15.484], [6.972, 7.817, 14.319], [4.64, 10.316, 18.816], [9.295, 8.633, 13.946], [1.151, 5.054, 18.081], [7.976, 8.928, 19.755], [8.837, 3.961, 16.91]]}, "structure_after_r2SCAN": {"cell_angstrom": [10.5, 10.5, 29.0], "elements": "O O Si O Si O Si O O O O Si O Si O O Si O O O O O O Si O O O O Si O O O Si Si Si O O Si O O Si O Si O O Si Si O O Si O Si Si O Si Si O O O O O O O O O O O Si O O Si Si Hf O O Hf O Hf Hf O O O O O O Hf O Hf O O O O O Hf Hf O Hf Hf O O Hf Hf O O Hf Hf Hf O O Hf O Hf O O O O O O Hf Hf O O O Hf O Hf O O O O O O O O O O O O Hf O O O Hf Hf O Al O O Al O P O O O O P Al Al O O O Al O Al O O", "tags": "1110001100010010101011111100111101111010010011000101000010111001101101012222221122122222112122221221112112112121112222121212112111211111211211211111111111111111111111", "positions_angstrom": [[7.044, 3.0, 10.447], [3.904, 5.434, 9.992], [1.018, 8.088, 11.361], [10.055, 2.446, 9.079], [4.059, 4.326, 6.129], [10.076, 6.903, 7.921], [3.929, 6.192, 11.45], [7.125, 4.221, 12.678], [9.13, 8.247, 6.042], [6.52, 6.773, 7.884], [8.006, 0.011, 5.974], [4.599, 9.12, 10.97], [5.602, 4.932, 6.063], [1.937, 6.441, 5.821], [1.4, 7.534, 9.852], [5.473, 0.71, 6.712], [6.882, 5.681, 11.994], [7.048, 4.171, 8.116], [8.188, 6.614, 12.444], [9.766, 10.467, 7.827], [8.705, 0.309, 10.223], [5.684, 8.318, 10.06], [1.684, 0.958, 10.292], [3.113, 1.228, 9.605], [4.816, 3.134, 12.194], [10.224, 9.013, 11.043], [3.003, 5.303, 5.283], [2.064, 6.485, 7.447], [9.105, 2.34, 16.582], [3.32, 3.658, 14.374], [1.458, 4.346, 9.213], [3.658, 7.805, 11.286], [3.913, 1.186, 6.556], [8.717, 9.264, 10.688], [7.619, 4.294, 9.624], [5.207, 9.748, 12.345], [0.577, 6.807, 12.208], [9.46, 9.825, 6.337], [6.977, 5.582, 10.381], [7.665, 1.368, 8.169], [1.809, 9.397, 6.079], [8.216, 8.069, 9.722], [6.841, 5.403, 7.061], [6.835, 9.361, 8.088], [9.292, 1.687, 15.145], [0.086, 3.763, 9.851], [6.793, 7.977, 8.943], [0.389, 10.054, 5.554], [3.007, 0.001, 5.846], [5.792, 0.384, 13.359], [3.948, 2.685, 5.837], [3.119, 4.262, 9.166], [1.074, 7.456, 8.282], [0.328, 6.162, 5.516], [9.141, 1.09, 8.844], [9.542, 6.713, 6.394], [4.54, 1.268, 13.96], [3.537, 4.511, 7.61], [4.048, 10.467, 10.178], [6.746, 1.453, 12.539], [9.213, 4.635, 9.714], [3.166, 1.264, 8.001], [1.465, 8.93, 7.642], [2.354, 1.961, 12.713], [1.848, 9.252, 12.167], [2.218, 7.992, 5.317], [10.199, 1.504, 17.6], [6.43, 2.913, 11.957], [8.254, 5.712, 6.281], [3.532, 2.817, 9.841], [6.946, 0.243, 7.218], [3.779, 2.524, 13.286], [10.508, 8.735, 23.0], [3.504, 2.238, 21.432], [8.753, 4.642, 23.427], [8.756, 0.828, 21.912], [10.502, 2.24, 21.429], [5.255, 0.828, 21.915], [6.613, 8.847, 15.844], [8.725, 1.158, 19.779], [3.504, 7.486, 21.415], [1.756, 9.88, 23.432], [5.435, 1.111, 19.736], [8.759, 9.884, 23.433], [10.506, 4.958, 21.612], [7.006, 8.736, 23.004], [7.004, 10.212, 21.623], [1.757, 6.073, 21.895], [5.382, 6.183, 12.254], [7.825, 7.078, 17.533], [5.252, 9.883, 23.438], [1.838, 8.807, 19.497], [10.511, 7.486, 21.412], [3.506, 3.491, 23.013], [7.005, 3.494, 23.008], [8.753, 2.198, 23.384], [3.446, 2.232, 19.322], [10.504, 3.492, 23.011], [10.507, 10.212, 21.617], [0.415, 3.662, 11.448], [8.713, 10.321, 18.091], [8.818, 5.364, 17.95], [5.257, 2.196, 23.388], [3.326, 5.842, 18.146], [6.925, 7.794, 19.228], [1.756, 0.827, 21.911], [10.559, 2.423, 19.389], [1.661, 6.273, 19.838], [1.755, 7.437, 23.371], [10.504, 7.715, 19.347], [1.756, 4.636, 23.429], [1.834, 9.956, 17.632], [2.037, 4.374, 16.46], [8.662, 9.712, 16.157], [7.006, 4.959, 21.607], [8.758, 7.444, 23.366], [7.001, 2.238, 21.428], [3.507, 4.956, 21.615], [5.256, 5.219, 17.942], [8.756, 6.076, 21.893], [8.752, 6.368, 19.79], [5.257, 4.64, 23.429], [9.011, 3.701, 19.398], [3.505, 8.734, 23.003], [1.669, 1.086, 19.734], [9.984, -0.154, 14.728], [1.751, 2.193, 23.385], [7.042, 4.357, 18.08], [7.747, 1.814, 17.459], [10.622, 0.973, 12.966], [7.008, 7.489, 21.414], [4.96, 3.491, 19.141], [5.414, 6.308, 19.74], [4.981, 8.812, 19.452], [10.469, 9.3, 18.045], [1.761, 3.543, 18.971], [5.259, 7.443, 23.366], [7.841, 9.053, 12.114], [7.138, 2.695, 19.262], [3.505, 10.211, 21.619], [6.648, 9.713, 17.854], [5.388, 7.082, 17.063], [5.256, 6.075, 21.894], [3.374, 7.53, 19.298], [3.631, 0.609, 17.999], [3.958, 7.54, 16.079], [4.552, 4.19, 16.358], [10.714, 6.164, 17.892], [1.5, 0.42, 11.932], [2.833, 5.415, 12.305], [8.224, 7.982, 13.196], [0.672, 4.162, 13.856], [6.721, 10.358, 14.548], [4.732, 8.887, 15.354], [2.891, 8.315, 17.285], [3.271, 4.601, 15.601], [0.633, 2.7, 12.985], [1.137, 5.235, 12.585], [1.107, 10.228, 15.788], [3.376, 6.092, 15.21], [7.205, 7.718, 14.288], [5.131, 10.31, 18.596], [9.526, 8.487, 13.793], [1.712, 5.162, 18.135], [8.582, 8.906, 19.56], [9.351, 3.906, 16.663]]}, "run_times": ["melt and quench of 2 cells with the learned potential PET-MAD, 64 runs (166 atoms): 2,057 to 5,194 s each on 4 vCPUs (AMD EPYC, Intel Xeon).", "r²SCAN relaxation, 127 runs (166 atoms): 99 to 726 s each on 16 vCPUs (AMD EPYC, Intel Xeon).", "HSE06 single point, 4 runs (166 atoms): 439 to 823 s each on 16 vCPUs (AMD EPYC, Intel Xeon)."]}